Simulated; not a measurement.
{"formula": "GaAlN2", "space_group": "I-42d", "property": "electronic permittivity and Born charges", "method": {"name": "HSE06 perturbation theory, with the ions held, on the structure from r²SCAN", "program": "dft", "known_error": "In our tests of HSE06 on 19 crystals without moments, the electronic permittivity was typically 2% from the measured one, and at worst 35% too low."}, "notes": ["The indices and the reflectance, at normal incidence, hold well below the gap and above the vibrations, and the polarisability is by Clausius and Mossotti's relation. A single permittivity is a mean over directions, and the single index and the reflectance follow from the mean electronic permittivity. The principal indices are listed lowest first, and the birefringence is their spread.", "Tensors have x along a and y in the plane of a and b, and a Born tensor is that of the atom at its site's listed position, with a row for each direction of the field.", "The structure's stability wasn't tested in HSE06.", "The remaining notes are on the crystal's structure and ground state.", "The gap in r²SCAN is typically 20 to 30% too narrow, by our tests."], "caution": "The crystal's structure or ground state is in some doubt; see the notes after the results.", "values": {"electronic_permittivity": 4.65, "refractive_index": 2.16, "principal_refractive_indices": [2.156, 2.157, 2.157], "birefringence": 0.001, "reflectance_below_the_gap": 0.134, "electronic_polarisability_Å3_per_formula_unit": 5.71, "electronic_permittivity_tensor": [[4.65, 0, 0], [0, 4.65, 0], [0, 0, 4.65]], "born_charges_e": [{"site": "Ga", "mean": 2.63, "tensor": [[2.61, -0.15, 0], [0.15, 2.61, 0], [0, 0, 2.68]]}, {"site": "Al", "mean": 2.58, "tensor": [[2.61, 0.17, 0], [-0.17, 2.61, 0], [0, 0, 2.51]]}, {"site": "N", "mean": -2.6, "tensor": [[-2.62, 0, 0], [0, -2.6, -0.02], [0, -0.03, -2.6]]}]}, "measured": ["Measured on Al0.5Ga0.5N (alloy, P63mc): electronic permittivity 4.4 (film, in the basal plane, infrared ellipsometry)."], "structure": {"cell": {"a": 4.432, "c": 8.871}, "sites": [["Ga", "4a", 0, 0, 0], ["Al", "4b", 0, 0, 0.5], ["N", "8d", 0.2626, 0.25, 0.125]], "relaxed_in": "r²SCAN", "starting_structure": "a calculated one from the Alexandria database"}, "ground_state": {"method": "r²SCAN", "program": "dft", "energy_above_hull_meV_per_atom": 14, "magnetic_order": "none"}, "notes_on_the_results": {"notes": ["The remaining notes are on the crystal's structure and ground state.", "Another structure of this formula, one from the Materials Project in space group P3m1, lies 6 meV per atom below the crystal."]}, "run_times": {"this_property": ["HSE06 single point (8 atoms, 32 k-points): 6 s on 16 vCPUs (AMD EPYC).", "HSE06 DFPT permittivity and Born charges with their ground state (8 atoms, 32 k-points): 1.7 min on 16 vCPUs (AMD EPYC).", "HSE06 DFPT permittivity and Born charges with their ground state (8 atoms, 147 k-points, 320-point k-mesh for the field's response in a reduced basis, 3×3×3 k-mesh for the exact exchange in that response): 43 min on 32 vCPUs (Intel Xeon).", "Together these used 23 vCPU-hours."]}}